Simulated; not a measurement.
{"formula": "Ba3Er2P4S16", "space_group": "Pbcn", "property": "a calculation that gave no result", "of": "relaxed structure and ground state", "method": {"name": "B3LYP", "program": "The DFT code and perhaps 0.2.0", "in_general": "The crystal is relaxed with density functional theory in a plane-wave PAW code, using B3LYP, a hybrid functional that was fitted to molecules, with a fifth of exact exchange, with spin. DFT starts from a learned potential's guess (PET-MAD or PET-OMat) where that lies near the starting structure, and from the starting structure too where the guess goes far. A few collinear magnetic orders are tried wherever a moment survives, and the relaxation keeps the starting symmetry unless such an order lowers it. All this is at 0 K, for perfectly ordered crystals, without zero-point energy, spin–orbit coupling, a Hubbard U or long-range dispersion forces. Here r²SCAN relaxes each crystal first and searches its magnetic orders. B3LYP then relaxes it again on a coarser k-mesh, and its energy is corrected to the usual mesh by the change that r²SCAN shows between the two. In HSE06, where we tested it, that leaves an error of about 2 meV per atom in an insulator, and up to 20 in a metal. Where both functionals give a crystal no moments and a gap of over 0.15 eV, and r²SCAN shows that the coarser mesh displaces its structure, that is corrected in the same way."}, "notes": ["Its times may leave out other runs that it had begun."], "structure": {"relaxed_in": null, "starting_structure": "a measured one from the Crystallography Open Database", "before_relaxation": {"space_group": "Pbcn", "cell": {"a": 19.078, "b": 10.241, "c": 12.568}, "sites": [["Ba", "4c", 0, 0.1194, 0.25], ["Ba", "8d", 0.2274, 0.2111, 0.6118], ["Er", "8d", 0.0734, 0.3715, 0.8872], ["P", "8d", 0.1023, 0.4947, 0.1401], ["P", "8d", 0.1311, 0.062, 0.9516], ["S", "8d", 0.0155, 0.3874, 0.0987], ["S", "8d", 0.0315, 0.1196, 0.9151], ["S", "8d", 0.0689, 0.3196, 0.6696], ["S", "8d", 0.1469, 0.0697, 0.1135], ["S", "8d", 0.15, 0.1176, 0.3943], ["S", "8d", 0.1518, 0.4326, 0.2702], ["S", "8d", 0.1676, 0.4948, 0.5137], ["S", "8d", 0.192, 0.2083, 0.8853]]}}, "notes_on_the_results": {"notes": ["It was stopped before it finished."]}, "run_times": {"this_calculation": ["The learned potential PET-OMat, first guess at the structure, which DFT may not use (100 atoms): 16 s on 4 vCPUs (AMD EPYC).", "r²SCAN single point, 2 runs (100 atoms): 92 s (4 k-points, spin-polarised) and 3.1 min (18 k-points) on 16 vCPUs.", "r²SCAN relaxation (100 atoms, 4 k-points, 6 steps): 1.9 min on 16 vCPUs (Intel Xeon).", "B3LYP relaxation, unfinished (100 atoms, 2 k-points): 10 h on 32 vCPUs (Intel Xeon).", "Together these used 322 vCPU-hours."]}}